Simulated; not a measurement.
{"defect": "P in place of Si", "passivant": "H", "place": "7.8 Å into the Si from interface 1, Si(001) under SiO₂", "stack": "SiO₂ on Si(001)", "series": ["H beside P on the Si site of Si in a stack of SiO₂ on Si(001), by its depth at interface 1, Si(001) under SiO₂"], "model": "The clean cell has 258 atoms and is 12.2 × 12.2 Å in the plane. It repeats 18 Å of Si and 12 Å of amorphous SiO₂, with no vacuum. In the plane the Si has r²SCAN's lattice constant (a = 5.444 Å). The film is one small, fully bonded network of about 2.3 g/cm³, which stands in for the glass. The channel's atoms with one, two and three bonds to O number 2, 6 and 2 at interface 1, and 4, 5 and 2 at interface 2. The cell is one of 48 networks that were annealed by switching bonds under a model of springs, with six H atoms on chosen sorts of site. The learned potential PET-MAD relaxed the lowest, and r²SCAN chose among eight for a low energy, a clean gap, a small field in the channel and a usual density. The cell was aged until 47 anneals and pushes with PET-MAD proposed nothing that r²SCAN put 0.01 eV lower. r²SCAN then relaxed its atoms and its period. A real interface has many local structures, and this is only one.", "method": "Plane-wave PAW DFT in our DFT code, with waves that fade out about a cutoff of 510 eV and end at 561, the one k-point (¼, ¼, ¼) and 0.01 eV of Gaussian smearing. The meta-GGA r²SCAN and the screened hybrid HSE06 each relaxed all the atoms, at a fixed lattice. The learned potential PET-MAD, which knows no charge, relaxed 46 starts of the bare defect and 84 with the passivant, and proposed their forms. Rough neutral single points, and then the relaxed states' orbitals, suggested which charges could be stable with the Fermi level between about -0.3 and 1.4 eV on HSE06's scale below. No charge past ±4 was tried, nor past ±2 in a cell that differs from the clean one only by an O atom or an added H. r²SCAN relaxed the likeliest forms, and any that were built by rule, with the charge +1, 0 or −1 when bare and +2, +1, 0, −1 or −2 with the passivant. In each charge that the bare defect or the passivated one held, it also relaxed any new form among the lowest two that another learned potential found from those forms and 32 or more distortions. For the bare and the passivated defect that search had two rounds, whose starts and forms are counted together, repeats included. The second had more and other distortions, and handed up to twice as many forms to r²SCAN. HSE06 relaxed the lowest of them, and further starts. Each charge's lowest state was then solved again with a free spin and a search for lower electronic states. A charge counts only if it stays at the defect, and its periodic images are removed by this study's own solution of Komsa and Pasquarello's model for layered dielectrics. The single points are only of the charges that HSE06 holds. So small a cell can't show a shallow level. A layer's band edges are calculated apart, in the same functional on a k-mesh, and lined up by the potential at its inner atoms. They are the bulk material's, and lack a thin layer's confinement, though a monolayer's are those of the lone sheet. A crystal's have r²SCAN's shift from spin–orbit coupling, which nothing else has, and a glass's lie in the tails of its bands. No energy has vibrations or temperature.", "known_errors": "Against 10 measured activation energies of H₂'s reaction with dangling bonds and of the H's loss, with zero-point terms, HSE06 was 0.35 eV off on average (16% of their size). That missed our marks, but beat predicting no change between like cases. The others' mean misses were: HISS 0.36 eV (17%), r²SCAN 0.39 eV (18%). At the Si and Ge of a channel, its barriers counted from H₂ in the gas were on average 0.33 eV too low (21%), and its energies to free an H atom 0.48 eV too high (18%). Some of the measured barriers count from H₂ dissolved in the oxide, which could move that first error by 0.1 eV (6%) either way. Those are all in Si, SiGe, SiC or SiO₂, and no other material's, passivant's or step's energy was checked. r²SCAN's anharmonic X–H stretches were on average 2.6% from 12 measured ones, some of them on free surfaces. That failed our check, as it did no better between like cases than predicting no change. Against 10 measured levels of dangling bonds at Si and SiC under SiO₂, HSE06 was 0.58 eV off on average (28% of the gap). That failed our check, as it did no better between like cases than predicting no change. On Si its +1/0 levels were on average 0.31 eV too low (28%), and its 0/−1 levels 0.13 eV too high (12%). On SiC those of a C adatom over a second-layer C, which may not be the measured centre, were 2.01 eV too high (62%). Against 46 measured levels of main-group defects in bulk crystals, placed in the middle of such stacks' channels, HSE06 gave a value for 43, and was 0.13 eV off on average (7% of the gap). That missed our marks, but beat predicting no change between like cases. Against 24 measured levels of transition metals placed likewise, HSE06 was 0.18 eV off on average (13% of the gap). That passed our check. Against 9 measured levels in insulators, which are less surely assigned, HSE06 gave a value for 7, and was 0.54 eV off on average (8% of the insulator's calculated gap), mostly too low. That missed our marks, but beat predicting no change between like cases. Against 36 measured valence offsets at insulators, HSE06 was 0.73 eV off on average (36% of their size), mostly too low. That missed our marks, but beat predicting no change between like cases. HSE06's isotropic hyperfine couplings were a median of 22% from 9 measured ones. That missed our marks, but beat predicting no change between like cases. This stack's HSE06 barrier for holes from Si into amorphous SiO₂, as a mean over its interfaces, is 0.74 eV (17%) under the median of 4 laboratories' measurements. This stack's HSE06 barrier for electrons from the valence edge of Si into amorphous SiO₂, as a mean over its interfaces, is 0.49 eV (12%) under the median of 2 laboratories' measurements. A 4×4 k-mesh moved r²SCAN's formation energies of seven defects by up to 0.03 eV (about 1%) in a stack on Si that is 12 Å wide, and a Si vacancy's by 0.18 eV (about 5%) in one of 11 Å. The search for forms had one round unless the method says two, and it can miss a lower one, above all in a glass. After one round, a harder search put some charge over 0.1 eV lower in r²SCAN in 18 of 70 random defects, by 0.55 eV on average (19% of those formation energies) and up to 1.3. After two, a third round did so in 8 of 50 others, by 0.47 eV on average (23% of those formation energies) and up to 1.0. A state with fewer than two unpaired electrons had our DFT code's light search for lower electronic states, and its standard one lowered none of 180 such states. In 139 defects, VASP's r²SCAN levels on the same structures differed by 0.02 eV on average (0.8% of the first layer's HSE06 gap). In 73 cases drawn at random, a wider search from another seed found a passivated form over 0.1 eV lower in r²SCAN for 21, by up to 3.44 eV (74% of its binding energy). In 69 cases, VASP's r²SCAN binding energy on the same structures differed by 0.03 eV on average (0.5%).", "notes": ["In HSE06's charge +2 and 0 the passivant isn't bonded to P259, as it is in the rest. A level between the two sorts moves the passivant, which may have a barrier.", "The lone interstitial: In HSE06's charge +1 it brings the new bonds Si79–H259 and Si81–H259. In HSE06's charge −1 it brings the new bond Si79–H259.", "Bare: None of the other charges that were tried gave HSE06 a deep level in that range. This cell can't show a shallow level.", "The interstitial H that some binding energies count from isn't at the named place in every charge. In HSE06 its charge −1 lies 8.9 Å into the Si."], "conventions": "Edges, levels and orbitals count from each functional's own valence edge of Si, where that layer comes nearest to the bare defect, though a lone interstitial inside that layer counts from the edge at its own place. A built-in field makes that edge vary with depth, which moves any energy that changes the charge. A binding energy is what it takes to remove the passivant, and a reaction energy is negative where passivation gives energy off. An energy at an edge or at mid-gap has the Fermi level there in Si, and each defect in its lowest held charge. Atoms keep their numbers in the clean stack, added ones follow those, and z runs across the layers. Each near atom is at its periodic image nearest the defect, so a bond may cross the cell's edge. An IAO charge is an atom's charge in our DFT code's intrinsic atomic orbitals.", "band_edges_eV": {"HSE06": {"Si": {"valence": 0.0, "conduction": 1.13}, "amorphous SiO₂": {"valence": -3.62, "conduction": 3.85}}, "HISS": {"Si": {"valence": 0.0, "conduction": 1.41}, "amorphous SiO₂": {"valence": -4.12, "conduction": 4.42}}, "TASK": {"Si": {"valence": 0.0, "conduction": 1.0}, "amorphous SiO₂": {"valence": -3.42, "conduction": 5.08}}, "r²SCAN": {"Si": {"valence": 0.0, "conduction": 0.76}, "amorphous SiO₂": {"valence": -3.03, "conduction": 3.33}}, "G₀W₀ from HSE06, in the bulk crystal, on HSE06's scale, with no like correction to the defect's levels": {"known_error": "G₀W₀'s edges aren't shown to be better than the hybrids'. It has no vertex terms or vibrations, its gap of Si is 1.41 eV, or 26% over the 1.12 measured at room temperature, and a start from r²SCAN made seven crystals' gaps 6 to 15% narrower.", "Si": {"valence": -0.55, "conduction": 0.86}}}, "binding_energy_eV": {"against a free H atom": {"with both in charge +1": {"HSE06": 0.68, "HISS": 0.61, "r²SCAN": 0.85}, "at the valence edge": {"HSE06": 1.02, "HISS": 1.15, "r²SCAN": 0.91}, "at mid-gap": {"HSE06": 1.08, "HISS": 0.9, "r²SCAN": 1.2}, "at the conduction edge": {"HSE06": 1.64, "HISS": 1.6, "r²SCAN": 1.57}}, "against interstitial H, as found at one place 7.1 Å into the Si": {"at the valence edge, where HSE06 gives that the charge +1": {"HSE06": -0.39, "r²SCAN": -0.37}, "at mid-gap, where HSE06 gives that the charge +1": {"HSE06": 0.24, "r²SCAN": 0.29}, "at the conduction edge, where HSE06 gives that the charge −1": {"HSE06": 0.7, "r²SCAN": 0.68}}}, "reaction_energy_at_mid-gap_eV": {"exchanging atoms with H₂ molecules": {"HSE06": 1.18, "HISS": 1.36, "r²SCAN": 1.14}}, "effect on the gap of Si": {"bare, it has the charge +1 across the gap, as a fixed charge or an ionised donor; with the passivant, it has a deep level in the gap": ["HSE06", "HISS", "TASK", "r²SCAN"]}, "lowest_held_charges_as_the_Fermi_level_rises_through_that_gap": {"bare": {"HSE06": ["+1"], "HISS": ["+1"], "TASK": ["+1"], "r²SCAN": ["+1"]}, "passivated": {"HSE06": ["+2", "0"], "HISS": ["+2", "0"], "TASK": ["+2", "0"], "r²SCAN": ["+2", "0"]}}, "charge_transition_levels_eV": {"bare": "No deep level was found.", "passivated": {"+2/+1, which are never the lowest together in HSE06": {"HSE06": 0.34, "HISS": 0.54, "TASK": 0.06, "r²SCAN": 0.06}, "+2/0": {"HSE06": 0.25, "HISS": 0.48, "TASK": 0.06, "r²SCAN": 0.05}, "+1/0, which are never the lowest together in HSE06": {"HSE06": 0.16, "HISS": 0.42, "TASK": 0.05, "r²SCAN": 0.03}}}, "agreement_of_the_functionals": {"spread_of_the_binding_energy_at_mid-gap": "0.30 eV, or 28% of HSE06's binding energy", "all_give_the_reaction_with_the_elements_one_sign": true}, "bare_at_mid-gap_in_HSE06": [{"charge": "+1", "net_spin_moment_mu_B": 0, "atoms": [{"atom": "P259", "bonds_angstrom": {"Si89": 2.343, "Si69": 2.347, "Si70": 2.347, "Si81": 2.353}, "bond_angles_degrees": [108.7, 109.0, 109.5, 109.7, 109.7, 110.2], "iao_charge": -0.02}], "new_bonds_angstrom": {"Si69–P259": 2.35, "Si70–P259": 2.35, "Si81–P259": 2.35, "Si89–P259": 2.34}, "largest_move_of_a_host_atom_angstrom": {"within 5 Å": 0.03, "beyond": 0.02}, "included_correction_for_periodic_images_eV": 0.06}], "passivated_in_HSE06": [{"charge": "+2", "net_spin_moment_mu_B": 0, "atoms": [{"atom": "P259", "bonds_angstrom": {"Si70": 2.344, "Si69": 2.345, "Si89": 2.348, "Si81": 2.36}, "bond_angles_degrees": [107.3, 108.9, 109.0, 110.2, 110.6, 110.8], "iao_charge": -0.02}, {"atom": "H260", "bonds_angstrom": {"Si53": 1.581, "Si64": 1.586}, "bond_angles_degrees": [171.4], "iao_charge": -0.14}, {"atom": "Si53", "bonds_angstrom": {"H260": 1.581, "Si41": 2.331, "Si70": 2.353, "Si43": 2.361}, "bond_angles_degrees": [96.5, 101.2, 104.1, 115.7, 116.1, 118.3], "iao_charge": 0.22, "iao_charge_in_the_clean_stack": 0.0}, {"atom": "Si64", "bonds_angstrom": {"H260": 1.586, "Si55": 2.324, "Si74": 2.33, "Si73": 2.334}, "bond_angles_degrees": [97.7, 100.4, 103.8, 116.4, 116.7, 116.9], "iao_charge": 0.23, "iao_charge_in_the_clean_stack": 0.0}], "new_bonds_angstrom": {"Si53–H260": 1.58, "Si64–H260": 1.59, "Si69–P259": 2.34, "Si70–P259": 2.34, "Si81–P259": 2.36, "Si89–P259": 2.35}, "broken_bonds_angstrom": {"Si53–Si64": 3.16}, "largest_move_of_a_host_atom_angstrom": {"within 5 Å": 0.41, "beyond": 0.04}, "localised_orbitals": [{"eV": 0.65, "spin": "both", "filling": 0.0, "share_on_the_near_atoms": 0.55, "largest_shares": {"Si53": 0.14, "Si64": 0.13, "H260": 0.07, "Si70": 0.03}}], "included_correction_for_periodic_images_eV": 0.24}, {"charge": "+1", "net_spin_moment_mu_B": 1, "atoms": [{"atom": "P259", "bonds_angstrom": {"H260": 1.639, "Si69": 2.291, "Si89": 2.293, "Si70": 2.298}, "bond_angles_degrees": [98.7, 98.8, 102.7, 116.6, 116.7, 117.7], "iao_charge": 0.02}, {"atom": "H260", "bonds_angstrom": {"P259": 1.639, "Si81": 1.654}, "bond_angles_degrees": [176.7], "iao_charge": -0.06}], "new_bonds_angstrom": {"Si69–P259": 2.29, "Si70–P259": 2.3, "Si81–H260": 1.65, "Si89–P259": 2.29, "P259–H260": 1.64}, "largest_move_of_a_host_atom_angstrom": {"within 5 Å": 0.43, "beyond": 0.1}, "hirshfeld_spins": {"P259": 0.3, "Si81": 0.24, "H260": 0.05}, "hyperfine_couplings_MHz": [{"atom": "P259", "isotope": "P-31", "isotropic": 398.6, "principal_values": [258.1, 258.6, 679.0]}, {"atom": "Si81", "isotope": "Si-29", "isotropic": -109.5, "principal_values": [-193.8, -67.4, -67.2]}, {"atom": "H260", "isotope": "H-1", "isotropic": -23.4, "principal_values": [-45.6, -45.5, 20.8]}, {"atom": "Si69", "isotope": "Si-29", "isotropic": 4.8, "principal_values": [3.1, 4.3, 6.9]}], "localised_orbitals": [{"eV": -0.4, "spin": "up", "filling": 1.0, "share_on_the_near_atoms": 0.62, "largest_shares": {"P259": 0.19, "Si81": 0.12, "H260": 0.11}}, {"eV": 0.61, "spin": "down", "filling": 0.0, "share_on_the_near_atoms": 0.71, "largest_shares": {"P259": 0.21, "Si81": 0.15, "H260": 0.12}}], "included_correction_for_periodic_images_eV": 0.06}, {"charge": "0", "net_spin_moment_mu_B": 0, "atoms": [{"atom": "P259", "bonds_angstrom": {"Si69": 2.309, "Si89": 2.311, "Si70": 2.333, "Si81": 2.38}, "bond_angles_degrees": [96.1, 110.2, 111.6, 111.8, 112.2, 114.0], "iao_charge": -0.06}, {"atom": "H260", "bonds_angstrom": {"Si81": 1.635}, "iao_charge": -0.23}], "new_bonds_angstrom": {"Si69–P259": 2.31, "Si70–P259": 2.33, "Si81–P259": 2.38, "Si81–H260": 1.63, "Si89–P259": 2.31}, "largest_move_of_a_host_atom_angstrom": {"within 5 Å": 0.33, "beyond": 0.09}, "included_correction_for_periodic_images_eV": 0.0, "near_atoms_angstrom": {"P259": [-1.14, 0.51, -0.12], "H260": [1.14, -0.51, 0.12], "Si81": [0.89, 0.79, 1.08], "Si70": [-0.43, -1.31, -1.39], "Si72": [0.17, -3.15, -0.04], "Si89": [-2.89, -0.12, 1.25], "Si74": [2.67, 1.72, -0.1], "Si53": [1.39, -0.73, -2.79], "Si69": [-1.71, 2.31, -1.45], "Si93": [1.47, -0.77, 2.76], "Si83": [2.0, -2.56, 1.31], "Si64": [3.22, -0.12, -1.45], "Si91": [0.23, 2.73, 2.49], "Si99": [-2.21, -1.92, 2.61], "Si59": [-2.25, -1.97, -2.76], "Si73": [3.8, -1.96, -0.09], "Si80": [-2.29, 4.09, -0.04], "Si78": [-4.71, -0.77, -0.1], "Si58": [-3.52, 1.68, -2.79]}}], "hydrogen's_vibrations_in_r²SCAN": {"charge": "0", "stretches_with_only_that_bond's_atoms_moving_per_cm": [{"bond": "Si81–H260", "length_angstrom": 1.622, "with_H": {"harmonic": 1355}, "with_D": {"harmonic": 975, "anharmonic_fundamental": 909}}], "harmonic_modes_of_its_H_with_all_other_atoms_held_per_cm": [736, 902, 1344], "their_zero_point_energy_eV": {"H": 0.185, "D": 0.131}}, "higher_forms_with_the_passivant": {"charge +2": {"r²SCAN": [{"eV_higher": 0.45, "net_spin_moment_mu_B": 0, "new_bonds_angstrom": {"Si69–P259": 2.32, "Si70–P259": 2.33, "Si89–P259": 2.33, "P259–H260": 1.47}}, {"eV_higher": 0.48, "net_spin_moment_mu_B": 0, "new_bonds_angstrom": {"Si69–P259": 2.33, "Si70–H260": 1.83, "Si81–P259": 2.34, "Si89–P259": 2.32, "P259–H260": 1.48}}]}, "charge +1": {"HSE06": [{"eV_higher": 0.29, "net_spin_moment_mu_B": 1, "new_bonds_angstrom": {"Si53–H260": 1.64, "Si64–H260": 1.61, "Si69–P259": 2.34, "Si70–P259": 2.35, "Si81–P259": 2.36, "Si89–P259": 2.35}, "broken_bonds_angstrom": {"Si53–Si64": 3.26}}], "r²SCAN": [{"eV_higher": 0.04, "net_spin_moment_mu_B": 1, "new_bonds_angstrom": {"Si69–P259": 2.3, "Si70–H260": 1.66, "Si81–P259": 2.31, "Si89–P259": 2.29, "P259–H260": 1.63}}, {"eV_higher": 0.27, "net_spin_moment_mu_B": 1, "new_bonds_angstrom": {"Si53–H260": 1.64, "Si64–H260": 1.61, "Si69–P259": 2.35, "Si70–P259": 2.36, "Si81–P259": 2.36, "Si89–P259": 2.35}, "broken_bonds_angstrom": {"Si53–Si64": 3.25}}, {"eV_higher": 0.32, "net_spin_moment_mu_B": 1, "new_bonds_angstrom": {"Si69–P259": 2.36, "Si69–H260": 1.59, "Si70–P259": 2.33, "Si81–P259": 2.35, "Si89–P259": 2.33}}, {"eV_higher": 0.38, "net_spin_moment_mu_B": 1, "new_bonds_angstrom": {"Si69–P259": 2.35, "Si70–P259": 2.34, "Si81–P259": 2.36, "Si81–H260": 1.62, "Si89–P259": 2.33}}, {"eV_higher": 0.42, "net_spin_moment_mu_B": 1, "new_bonds_angstrom": {"Si69–P259": 2.35, "Si70–P259": 2.34, "Si81–P259": 2.36, "P259–H260": 1.46}}]}, "charge 0": {"HSE06": [{"eV_higher": 0.06, "net_spin_moment_mu_B": 0, "new_bonds_angstrom": {"Si69–P259": 2.26, "Si70–P259": 2.26, "Si81–H260": 1.48, "Si89–P259": 2.26}}], "r²SCAN": [{"eV_higher": 0.05, "net_spin_moment_mu_B": 0, "new_bonds_angstrom": {"Si69–P259": 2.25, "Si70–P259": 2.26, "Si81–H260": 1.49, "Si89–P259": 2.26}}, {"eV_higher": 0.09, "net_spin_moment_mu_B": 0, "new_bonds_angstrom": {"Si69–P259": 2.36, "Si69–H260": 1.63, "Si70–P259": 2.32, "Si81–P259": 2.34, "Si89–P259": 2.32}}, {"eV_higher": 0.12, "net_spin_moment_mu_B": 0, "new_bonds_angstrom": {"Si69–P259": 2.34, "Si70–P259": 2.32, "Si81–P259": 2.36, "Si81–H260": 1.65, "Si89–P259": 2.31}}, {"eV_higher": 0.22, "net_spin_moment_mu_B": 0, "new_bonds_angstrom": {"Si69–P259": 2.32, "Si70–P259": 2.32, "Si81–P259": 2.33, "P259–H260": 1.53}}, {"eV_higher": 0.32, "net_spin_moment_mu_B": 0, "new_bonds_angstrom": {"Si51–H260": 1.71, "Si69–P259": 2.34, "Si70–P259": 2.35, "Si81–P259": 2.35, "Si89–P259": 2.34}}]}}, "charges_tried_and_not_held_with_the_passivant": {"r²SCAN": {"−1": "an electron lay in the stack's own empty states, wholly or in part", "−2": "an electron lay in the stack's own empty states, wholly or in part"}}, "run_times": ["r²SCAN relaxation in our DFT code, 79 runs (258 to 259 atoms): 63 to 1,346 s each on 16 vCPUs (AMD EPYC, Intel Xeon, Intel Xeon 6975P-C, Intel Xeon Platinum 8124M).", "search of the defect's forms with the learned potential PET-MAD, 7 runs (258 to 259 atoms): 161 to 767 s each on 16 vCPUs (AMD EPYC, Intel Xeon).", "r²SCAN single point with a search for lower states in our DFT code, 8 runs (258 to 259 atoms): 106 to 376 s each on 16 vCPUs (AMD EPYC, Intel Xeon, Intel Xeon 6975P-C).", "r²SCAN rough single points on the proposed forms in our DFT code, 15 runs (258 to 259 atoms): 17 to 247 s each on 16 vCPUs (AMD EPYC, Intel Xeon, Intel Xeon 6975P-C, Intel Xeon Platinum 8259CL).", "relaxations with a learned potential, and not DFT, 17 runs (258 to 259 atoms): 4 to 16 s each on one shared H100.", "HSE06 relaxation in our DFT code (258 atoms): 20 s on one H100.", "HSE06 single point with a search for lower states in our DFT code, 4 runs (258 to 259 atoms): 34 to 40 s each on one H200.", "HSE06 relaxation in our DFT code, 8 runs (258 to 259 atoms): 372 to 1,353 s each on 16 vCPUs (AMD EPYC, Intel Xeon, Intel Xeon 6975P-C).", "HSE06 single point with a search for lower states in our DFT code (258 atoms): 35 s on one H100.", "HISS single point with a search for lower states in our DFT code, 4 runs (258 to 259 atoms): 587 to 790 s each on 32 vCPUs (AMD EPYC, Intel Xeon).", "HISS single point with a search for lower states in our DFT code (258 atoms): 60 s on one H200.", "TASK single point with a search for lower states in our DFT code, 5 runs (258 to 259 atoms): 103 to 824 s each on 16 vCPUs (AMD EPYC, Intel Xeon).", "HSE06 single point with a search for lower states in our DFT code, 3 runs (259 atoms): 1,547 to 1,788 s each on 32 vCPUs (Intel Xeon).", "r²SCAN displacements of hydrogen in our DFT code (259 atoms): 527 s on 16 vCPUs (Intel Xeon).", "r²SCAN relaxation in our DFT code, 2 runs (259 atoms): 13 to 16 s each on one H200.", "HSE06 relaxation in our DFT code, 4 runs (259 atoms): 19 to 38 s each on one H200."]}